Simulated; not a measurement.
{"formula": "Mg3ReN4", "space_group": "Pmn2_1", "property": "orbital make-up of the electronic states", "method": {"name": "r²SCAN, with Löwdin's projections of the states", "program": "our DFT code", "known_error": "In our tests on 61 crystals, our DFT code and VASP agreed within 0.05 eV on a centre and 1 point on a share nine times in ten, but another choice of orbitals often changes a share by 10 to 60% of itself, and typically moves a centre by 0.1 eV, or by 0.3 for an early metal's d and 0.7 for a metal's p."}, "notes": ["Our DFT code projects the states on free atoms' orbitals, made orthogonal by Löwdin's method, and our own script averages over energy, so counts and shares are approximate.", "A shell's centre is the mean energy of the middle 80% of its filled states, over all its element's atoms, and its marks are the means around their 10% and 90% points. Its count includes its share of the bonds, so a formally empty shell has one too.", "What a shell has below the lowest energy that is counted, as in the 2s bands of N, O and F, is left out, so its count can be short.", "Energies are from the valence-band top, and states are counted down to −12 eV. A shell may have gaps between its marks, so its centre is a mean and needn't be a level. Weight in a distant band can pull a mark far out, and the centre too.", "The shares of the highest filled and the lowest empty state are means over any states that are degenerate with them. Those within 0.3 eV can differ, since a flatter band nearby can outweigh that state.", "The rest of the states lies in shells that aren't named, such as most elements' outer s, or in no orbital, as between the atoms. Most metals' empty p shells aren't projected on, so their neighbours' counts and shares take in part of that weight.", "These states are calculated without spin–orbit coupling, which would split Re 5d, and could mix or swap the make-up of the band edges.", "The remaining notes are on the crystal's structure and ground state.", "The magnetic orders were compared without spin–orbit coupling, which is strong on Re, and can change which is lowest.", "r²SCAN can choose the wrong magnetic order, or give one to a crystal that really has none."], "caution": "The crystal's structure or ground state is in some doubt; see the notes after the results.", "structure": {"cell": {"a": 6.751, "b": 5.786, "c": 5.269}, "sites": [["Mg", "2a", 0, 0.1558, 0], ["Mg", "4b", 0.2475, 0.3343, 0.4983], ["Re", "2a", 0, 0.8303, 0.4915], ["N", "2a", 0, 0.1379, 0.5989], ["N", "2a", 0, 0.8176, 0.1393], ["N", "4b", 0.2313, 0.6835, 0.5984]], "relaxed_in": "r²SCAN", "starting_structure": "a calculated one from the Open Quantum Materials Database"}, "values": {"filled_shells": {"Re 5d": {"electrons_per_atom": 4.5, "centre_eV": -6.51, "lower_mark_eV": -7.6, "upper_mark_eV": -2.1}, "N 2p": {"electrons_per_atom": 4.6, "centre_eV": -5.15, "lower_mark_eV": -7.3, "upper_mark_eV": -3.5}}, "shares_within_0.3_eV_of_the_valence_band_top_percent": {"Re 5d": 48, "N 2p": 39, "the rest": 13}, "shares_within_0.3_eV_of_the_conduction_band_bottom_percent": {"Re 5d": 49, "N 2p": 40, "the rest": 11}, "shares_of_the_highest_filled_state_percent": {"Re 5d": 48, "N 2p": 44, "the rest": 8}, "shares_of_the_lowest_empty_state_percent": {"Re 5d": 48, "N 2p": 38, "the rest": 13}, "other_spins_edge_below_the_valence_band_top_eV": 3.18, "other_spins_edge_above_the_conduction_band_bottom_eV": 0.25, "top_and_bottom_have_opposite_spins": false}, "ground_state": {"method": "r²SCAN", "program": "our DFT code", "energy_above_hull_meV_per_atom": 16, "magnetic_order": "ferromagnetic"}, "notes_on_the_results": {"notes": ["The remaining notes are on the crystal's structure and ground state.", "Calculated moments can open a gap as narrow as this crystal's in one that is really a metal, as r²SCAN's do in TaSe₂, though a real gap may also be wider."]}, "run_times": {"this_property": ["Our DFT code, r²SCAN single point with density of states (16 atoms, 252 k-points, 880-point k-mesh for the density of states, spin-polarised): 2.0 min on 16 vCPUs (Intel Xeon)."]}}